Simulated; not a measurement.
{"formula": "Sr4Pd3P", "space_group": "Pmm2", "property": "electric field gradients and quadrupole couplings", "method": {"name": "r²SCAN", "program": "dft", "known_error": "In our tests on 74 crystals, 83 quadrupole couplings of various elements lay typically 10% from the measured ones, and within 25% four times in five, though small ones can be far off."}, "notes": ["The gradients are for atoms at rest. Vzz is the tensor's principal value of largest size. A coupling is the size of eQVzz/h, for the isotope's tabulated quadrupole moment Q (Stone, IAEA, INDC(NDS)-0833, 2021). A site's number counts its element's sites in the structure's order."], "caution": "Some of these results are doubtful; see the notes after them.", "structure": {"cell": {"a": 4.396, "b": 4.46, "c": 11.16}, "sites": [["Sr", "1a", 0, 0, 0], ["Sr", "1b", 0, 0.5, 0.2799], ["Sr", "1c", 0.5, 0, 0.5073], ["Sr", "1d", 0.5, 0.5, 0.7842], ["Pd", "1a", 0, 0, 0.7181], ["Pd", "1b", 0, 0.5, 0.5703], ["Pd", "1c", 0.5, 0, 0.1816], ["P", "1d", 0.5, 0.5, 0.0892]], "relaxed_in": "r²SCAN", "starting_structure": "a calculated one from the Alexandria database"}, "values": {"sites": {"Sr1": {"Vzz_1e21_V_per_m2": 1.37, "asymmetry": 0.0, "Vzz_axis": "along b", "isotope": "87Sr", "quadrupole_coupling_size_MHz": 10.1, "highest_NQR_line_MHz": 1.68}, "Sr2": {"Vzz_1e21_V_per_m2": 4.6, "asymmetry": 0.26, "Vzz_axis": "along b", "isotope": "87Sr", "quadrupole_coupling_size_MHz": 33.9, "highest_NQR_line_MHz": 5.62}, "Sr3": {"Vzz_1e21_V_per_m2": -4.53, "asymmetry": 0.81, "Vzz_axis": "along a", "isotope": "87Sr", "quadrupole_coupling_size_MHz": 33.4, "highest_NQR_line_MHz": 5.26}, "Sr4": {"Vzz_1e21_V_per_m2": -3.61, "asymmetry": 0.86, "Vzz_axis": "along a", "isotope": "87Sr", "quadrupole_coupling_size_MHz": 26.6, "highest_NQR_line_MHz": 4.16}, "Pd1": {"Vzz_1e21_V_per_m2": null}, "Pd2": {"Vzz_1e21_V_per_m2": null}, "Pd3": {"Vzz_1e21_V_per_m2": null}, "P": {"Vzz_1e21_V_per_m2": -4.58, "asymmetry": 0.18}}}, "ground_state": {"method": "r²SCAN", "program": "dft", "energy_above_hull_meV_per_atom": 50, "magnetic_order": "none"}, "notes_on_the_results": {"notes": ["In 10²¹ V/m², Vzz comes out as +6.22 (asymmetry 0.70) at Pd1, +6.41 (asymmetry 0.28) at Pd2 and −18.9 (asymmetry 0.55) at Pd3. That isn't given as a value, since it's what is left of large parts that cancel, on which our codes have disagreed.", "At P, a coarser mesh of k-points may change the gradient by up to a quarter, or by 0.04 × 10²¹ V/m² where it is small.", "Where the asymmetry is near 1, Vzz's sign and axis say little."]}, "run_times": {"this_property": ["r²SCAN single point with electric field gradients, 2 runs (8 atoms): 21 s (800 k-points) and 37 s (1,800 k-points) on 16 vCPUs (AMD EPYC)."]}}